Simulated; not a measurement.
{"formula": "Ba2SrSi6", "space_group": "P6/mmm", "property": "relaxed structure and formation energy", "method": {"name": "r²SCAN", "program": "dft", "known_error": "On alloys and other crystals with few anions or none in our tests, it missed measured formation enthalpies by 0.05 eV per atom and volumes by 1.5% on average. Its competing phases and elements may have used any of our builds. Put on one zero, their energies agreed within 0.13 meV per atom in nine of ten, but about one magnetic run in fifty ended in another state."}, "notes": ["A learned potential took the relaxation's first steps, and DFT finished it. No distortion of lower symmetry was looked for, except any that an order of spins or orbitals brings, so the crystal may be unstable against one.", "The hull is built from a list of measured and predicted phases of these elements, in the same method. Most of those were relaxed by a learned potential and then loosely by DFT, which in a few left the potential's cell as it was.", "The states at the Fermi level are averaged over about 0.1 eV.", "The formation energy is relative to bcc Ba, fcc Sr (ferromagnetic in r²SCAN, unlike the real metal; the moments lower that metal by about 8 meV per Sr atom) and diamond Si.", "Our list of phases has no other structure of this formula, so none was compared."], "values": {"formation_energy_eV_per_atom": -0.369, "energy_above_hull_meV_per_atom": 76, "cohesive_energy_eV_per_atom": 4.13, "band_gap_eV": 0.0, "states_at_fermi_level_per_eV_per_atom": 0.57, "unenhanced_sommerfeld_coefficient_mJ_per_K2_per_mol_of_atoms": 1.35, "density_g_per_cm3": 4.01, "volume_Å3_per_atom": 24.4, "magnetic_order": "none", "dimensions_of_bonding": 3, "is_polar": false, "nearest_neighbours_Å": {"Si–Si": 2.37, "Sr–Si": 3.44, "Ba–Si": 3.45}, "neighbours": {"Ba": "12 Si at 3.45 Å, 3 Ba at 4.11 Å and 3 Sr at 4.11 Å", "Sr": "12 Si at 3.44 Å and 6 Ba at 4.11 Å", "Si": "3 Si (2 at 2.37 and 1 at 2.39 Å), 2 Sr at 3.44 Å and 4 Ba at 3.45 Å"}, "lowest_mixture_of_other_formulas": [{"formula": "BaSi2", "space_group": "Pnma", "share_of_atoms": 0.667, "formation_energy_eV_per_atom": -0.456, "structure_is_from": "the Materials Project"}, {"formula": "SrSi2", "space_group": "P4_132", "share_of_atoms": 0.333, "formation_energy_eV_per_atom": -0.424, "structure_is_from": "the Materials Project"}], "energy_above_that_mixture_meV_per_atom": 76}, "structure": {"cell": {"a": 7.119, "c": 5.002}, "sites": [["Ba", "2c", "1/3", "2/3", 0], ["Sr", "1a", 0, 0, 0], ["Si", "6k", 0.3324, 0, 0.5]], "relaxed_in": "r²SCAN", "before_relaxation": {"source": "a calculated one from the Alexandria database", "space_group": "P6/mmm", "cell": {"a": 7.18, "c": 4.965}, "sites": [["Ba", "2c", "1/3", "2/3", 0], ["Sr", "1a", 0, 0, 0], ["Si", "6k", 0.3316, 0, 0.5]]}}, "notes_on_the_results": {"notes": ["No moments survive from a start with parallel spins."]}, "run_times": {"relaxation_and_ground_state": ["The learned potential PET-MAD, first guess at the structure, which DFT may not use (9 atoms): 12 s on 4 vCPUs (AMD EPYC).", "r²SCAN single point, 4 runs (9 atoms): from 7 s (175 k-points, light settings) to 14 s (490 k-points) on 4 vCPUs (Intel Xeon), summing to 45 s.", "r²SCAN relaxation (9 atoms, 200 k-points, 6 steps): 20 s on 4 vCPUs (Intel Xeon).", "r²SCAN relaxation (9 atoms, 490 k-points, 5 steps): 7 s on 16 vCPUs (AMD EPYC).", "r²SCAN single point with band energies (9 atoms, 288 k-points, bands at 104 k-points): 6 s on 16 vCPUs (Intel Xeon).", "Together these used 8.6 vCPU-minutes."]}}